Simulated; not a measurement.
{"formula": "MgCdS2", "space_group": "I-42d", "property": "spin–orbit splittings at the band edges", "method": {"name": "r²SCAN with spin–orbit coupling", "program": "dft", "known_error": "In our tests on 11 semiconductors with no atom heavier than tellurium, r²SCAN's split-off energies were typically 5% under the measured ones (in Carrier and Wei, arXiv:cond-mat/0403409), while its gaps are usually too narrow, and its spin splittings have had only one test against measurement (Sakano et al., arXiv:1205.3005)."}, "notes": ["The bands, and so the gap, were made self-consistent with spin–orbit coupling, with no atom moved.", "The remaining notes are on the crystal's structure and ground state.", "The gap in r²SCAN is typically 20 to 30% too narrow, by our tests."], "values": {"r²SCAN_gap_without_the_coupling_eV": 2.71, "r²SCAN_gap_with_the_coupling_eV": 2.7, "valence_top_at": "Γ", "conduction_bottom_at": "Γ", "valence_split_off_energy_eV": 0.063, "valence_spin_splitting_meV": 0, "valence_spin_splitting_coefficient_α_eV_Å": 0.05, "conduction_spin_splitting_meV": 0, "conduction_spin_splitting_coefficient_α_eV_Å": "under 0.05"}, "structure": {"cell": {"a": 5.763, "c": 11.54}, "sites": [["Mg", "4a", 0, 0, 0], ["Cd", "4b", 0, 0, 0.5], ["S", "8d", 0.2351, 0.25, 0.125]], "relaxed_in": "r²SCAN", "starting_structure": "a calculated one from the Alexandria database"}, "ground_state": {"method": "r²SCAN", "program": "dft", "energy_above_hull_meV_per_atom": 16, "magnetic_order": "none"}, "notes_on_the_results": {"notes": ["Without the coupling, the valence edge at Γ has three levels within 31 meV. With it, the second pair of levels there lies 23 meV lower than the first, and the third 79 meV lower. That fits one threefold level which the crystal field has split, with a split-off energy of 63 meV, though the levels' orbitals weren't examined.", "Without the coupling, the conduction edge isn't a threefold level that lies clear of the other bands, so it gets no split-off energy.", "Spins at the valence edge: the band's two branches lie within 1 meV of each other. Near Γ they part by 2αk, with a linear coefficient α of 0.05 eV Å across [0 0 1] and next to nothing along it. The spins turn the opposite way to k as k goes round the point, in Dresselhaus's pattern. Their component along any one axis makes up at most 50% of their squared length, with each direction of k weighted by its splitting squared. Rashba's pattern makes up 0% of the spins' squared length, with the same weights.", "Spins at the conduction edge: the band's two branches lie within 1 meV of each other. Near Γ they have no splitting that is linear in k, or one with a coefficient under 0.05 eV Å."]}, "run_times": {"this_property": ["r²SCAN+SOC single point with band energies (8 atoms, 75 k-points, with a search for the band edges over many further k-points): 18 s on 16 vCPUs (AMD EPYC)."]}}